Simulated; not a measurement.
{"formula": "Mg2Pd2Au3", "space_group": "C2/m", "property": "Mössbauer parameters", "of": {"nucleus": "197Au"}, "method": {"name": "r²SCAN", "program": "dft", "known_error": "Those of linear gold(I) were 11 to 38% too small, and those of square-planar gold(III) up to 1.9 mm/s off, most of all where the measured one is near zero."}, "notes": ["Spin–orbit coupling is left out, which can move the gradients at and beside Au. In our tests it moved some heavy elements' by next to nothing, and Bi's in Bi₂Se₃ by over half."], "values": {"sites": {"Au1": {"isomer_shift_mm_per_s": null, "quadrupole_splitting_mm_per_s": -1.45, "Vzz_1e21_V_per_m2": -13.6, "asymmetry": 0.05, "Vzz_axis": "at 86° to its shortest bond (to Mg)"}, "Au2": {"isomer_shift_mm_per_s": null, "quadrupole_splitting_mm_per_s": -0.82, "Vzz_1e21_V_per_m2": -7.45, "asymmetry": 0.48, "Vzz_axis": "at 49° to its shortest bond (to Au)"}}}, "structure": {"cell": {"a": 8.955, "b": 4.015, "c": 6.513, "beta": 98.94}, "sites": [["Mg", "4i", 0.4197, 0, 0.2673], ["Pd", "4i", 0.2843, 0, 0.8551], ["Au", "2a", 0, 0, 0], ["Au", "4i", 0.1389, 0, 0.4249]], "relaxed_in": "r²SCAN", "starting_structure": "a calculated one from the Alexandria database"}, "ground_state": {"method": "r²SCAN", "program": "dft", "energy_above_hull_meV_per_atom": 55, "magnetic_order": "none"}, "notes_on_the_results": {"notes": ["The parameters are for atoms at rest. Velocities are for the γ ray of 77.3 keV. The splitting has the sign of eQVzz, for the ground level's tabulated quadrupole moment Q of +547 mb (Stone, IAEA, INDC(NDS)-0833, 2021). A site's number counts its element's sites in the structure's order.", "At Au1 the isomer shift comes out as +2.19 mm/s.", "At Au2 the isomer shift comes out as +2.16 mm/s.", "By Löwdin's projections in the DFT code, Au1's d orbitals hold 9.79 electrons, and dxy + dx²−y² − (dxz + dyz)/2 − dz² is +0.01, with z along the axis of Vzz; Au2's d orbitals hold 9.79 electrons, and dxy + dx²−y² − (dxz + dyz)/2 − dz² is +0.01, with z along the axis of Vzz. These counts move charge from anions to cations, so they compare only between sites with like neighbours, and to about 0.03 electron. A positive imbalance makes Vzz more positive, but uneven p orbitals, which aren't counted, often outweigh it.", "The isomer shift is against a source in Pt, from the density at the nucleus by a straight line that is fitted to the measured shifts of 12 sites. It misses those by nearly a fifth of their range, so the shift isn't given as a value."]}, "run_times": {"this_property": ["r²SCAN single point with electric field gradients (7 atoms, 3,520 k-points): 60 s on 16 vCPUs (Intel Xeon).", "r²SCAN single point with electric field gradients on a coarser k-mesh as a check (7 atoms, 1,600 k-points): 89 s on 4 vCPUs (Intel Xeon).", "r²SCAN single point (7 atoms, 784 k-points): 14 s on 16 vCPUs (AMD EPYC).", "Together these used 26 vCPU-minutes."]}}